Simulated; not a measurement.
{"formula": "Al2Ge2O7", "space_group": "C2/c", "property": "surface energy and band edges", "of": {"face": "(1 1 0)", "termination": "half a plane of Ge2O2, with O at 0.76 Å beneath it as cut"}, "method": {"name": "r²SCAN on a slab, with HSE06 for the band edges that are marked so", "program": "dft", "known_error": "In our tests on ten faces, ionisation energies were on average 0.4 eV off in HSE06 and 0.8 in r²SCAN, and up to 1.1 and 1.7 too low (MgO), and seven faces' affinities 0.3 and 0.4 eV off on average, and up to 0.9 and 1.2; the surface energy is untested."}, "notes": ["The band edges are the crystal's own, and leave out the face's states in the gap.", "The cut leaves half of one plane on each side, and a face that ends in a whole plane can have very different values.", "The cut breaks 4.0 Al–O (1.92 Å) and 4.0 Ge–O (1.77 Å) bonds per nm², for the two new faces together.", "The slab is bare and stoichiometric. A learned potential (PET-OMat) chose its cut and starting positions, from which r²SCAN relaxed it, with its middle held. A reconstruction may have been missed.", "The remaining notes are on the crystal's structure and ground state.", "The gap in r²SCAN is typically 20 to 30% too narrow, by our tests."], "structure": {"cell": {"a": 7.159, "b": 7.741, "c": 9.715, "beta": 110.49}, "sites": [["Al", "8f", 0.1707, 0.0769, 0.4788], ["Ge", "8f", 0.2407, 0.2517, 0.7946], ["O", "4e", 0, 0.6659, 0.25], ["O", "8f", 0.1008, 0.0831, 0.1026], ["O", "8f", 0.2111, 0.2723, 0.3714], ["O", "8f", 0.2133, 0.4313, 0.1014]], "relaxed_in": "r²SCAN", "starting_structure": "a measured one from the Crystallography Open Database", "slab": {"atoms": 88, "thickness_A": 20.3, "surface_cell": {"a": 5.27, "b": 9.71, "gamma": 103.7}}}, "values": {"surface_energy_J_per_m2": 1.29, "ionisation_energy_eV": 7.89, "electron_affinity_eV": 3.46, "ionisation_energy_hse06_eV": 8.74, "electron_affinity_hse06_eV": 3.12, "gap_at_face_eV": 3.94, "filled_surface_states_above_valence_top_eV": 0.13, "empty_surface_states_below_conduction_bottom_eV": 0.36, "tensile_surface_stress_averaged_over_directions_N_per_m": 1.5, "outer_atoms_move_out_from_slab_middle_A": {"Ge": -0.78, "O": -0.11}}, "ground_state": {"method": "r²SCAN", "program": "dft", "energy_above_hull_meV_per_atom": 28, "magnetic_order": "none"}, "run_times": {"this_property": ["The learned potential PET-OMat, first guess at the structure, which DFT may not use (22 atoms): 9 s on 4 vCPUs (Intel Xeon).", "The learned potential PET-OMat, screening and relaxations of candidate slabs, 4 runs: from 2.0 min (at most 128 atoms, 1 face) to 12 min (at most 128 atoms, 13 faces) on 16 vCPUs (AMD EPYC), summing to 21 min.", "r²SCAN relaxation in a fixed cell, 6 runs (cell with vacuum): from 67 s (66 atoms, 16 k-points, 4 steps) to 4.7 min (88 atoms, 8 k-points, 6 steps) on 16 vCPUs, summing to 19 min.", "r²SCAN single point, 9 runs (cell with vacuum): from 13 s (44 atoms, 16 k-points) to 2.5 min (88 atoms, 12 k-points) on 16 vCPUs, summing to 6.5 min.", "r²SCAN single point, 3 runs (22 atoms): from 5 s (48 k-points) to 9 s (60 k-points) on 4 vCPUs (AMD EPYC), summing to 23 s.", "r²SCAN single point with band energies, 3 runs (cell with vacuum): from 2.7 min (88 atoms, 12 k-points, bands at 22 k-points) to 3.5 min (66 atoms, 16 k-points, bands at 38 k-points) on 16 vCPUs, summing to 9.2 min.", "r²SCAN single point with band energies, 2 runs (22 atoms, 30 k-points, bands at 1 k-point): 5 s each on 4 vCPUs (AMD EPYC).", "HSE06 single point with band energies (22 atoms, 30 k-points, bands at 1 k-point): 59 s on 16 vCPUs (AMD EPYC).", "HSE06 single point, 3 runs (cell with vacuum): from 3.4 min (44 atoms, 9 k-points) to 21 min (66 atoms, 6 k-points) on 16 vCPUs, summing to 39 min.", "Together these used 25 vCPU-hours.", "These runs were for 3 cuts of its faces together."]}}